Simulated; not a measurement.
{"formula": "V6GaAl", "space_group": "Amm2", "property": "orbital make-up of the electronic states", "method": {"name": "r²SCAN, with Löwdin's projections of the states", "program": "our DFT code", "known_error": "In our tests on 61 crystals, our DFT code and VASP agreed within 0.05 eV on a centre and 1 point on a share nine times in ten, but another choice of orbitals often changes a share by 10 to 60% of itself, and typically moves a centre by 0.1 eV, or by 0.3 for an early metal's d and 0.7 for a metal's p."}, "notes": ["Our DFT code projects the states on free atoms' orbitals, made orthogonal by Löwdin's method, and our own script averages over energy, so counts and shares are approximate.", "A shell's centre is the mean energy of the middle 80% of its filled states, over all its element's atoms, and its marks are the means around their 10% and 90% points. Its count includes its share of the bonds, so a formally empty shell has one too.", "Energies are from the Fermi level, and states are counted down to −17 eV. A shell may have gaps between its marks, so its centre is a mean and needn't be a level. Weight in a distant band can pull a mark far out, and the centre too.", "Densities of states are of both spins, and are converged to about 5%, except beside narrow peaks and in dips. Those at the Fermi level are averaged over about 0.1 eV, so beside a steep edge they take in its tail.", "The rest of the states lies in shells that aren't named, such as most elements' outer s, or in no orbital, as between the atoms. Most metals' empty p shells aren't projected on, so their neighbours' counts and shares take in part of that weight.", "The remaining notes are on the crystal's structure and ground state.", "r²SCAN can give a metal moments that are too large, or that the real one lacks, and can choose the wrong order."], "values": {"filled_shells": {"V 3d": {"electrons_per_atom": 4.0, "centre_eV": -1.46, "lower_mark_eV": -3.3, "upper_mark_eV": -0.4}, "Ga 4s": {"electrons_per_atom": 1.2, "centre_eV": -7.15, "lower_mark_eV": -8.5, "upper_mark_eV": -4.0}, "Ga 4p": {"electrons_per_atom": 2.7, "centre_eV": -2.8, "lower_mark_eV": -5.2, "upper_mark_eV": -0.8}, "Al 3p": {"electrons_per_atom": 2.6, "centre_eV": -2.63, "lower_mark_eV": -5.2, "upper_mark_eV": -0.7}}, "states_at_the_fermi_level_per_eV_per_atom": 0.48, "mean_states_per_eV_per_atom_in_ranges_from_the_fermi_level": {"−1.5 to 0 eV": 1.31, "−0.3 to 0 eV": 0.76, "0 to 0.3 eV": 0.48, "0 to 1.5 eV": 0.87}, "shares_at_the_fermi_level_percent": {"V 3d": 88, "Al 3p": 3, "Ga 4p": 2, "the rest": 6}, "states_at_the_fermi_level_per_eV_per_atom_of_its_element": {"V 3d": 0.56, "Ga 4s": 0.009, "Ga 4p": 0.094, "Al 3p": 0.1}}, "structure": {"cell": {"a": 4.286, "b": 5.798, "c": 8.82}, "sites": [["V", "2a", 0, 0, 0], ["V", "2b", 0.5, 0, 0.2656], ["V", "4d", 0, 0.2519, 0.7427], ["V", "4e", 0.5, 0.2507, 0.5254], ["Ga", "2a", 0, 0, 0.4849], ["Al", "2b", 0.5, 0, 0.7848]], "relaxed_in": "r²SCAN", "starting_structure": "a calculated one from the Alexandria database"}, "ground_state": {"method": "r²SCAN", "program": "our DFT code", "energy_above_hull_meV_per_atom": 56, "magnetic_order": "antiferromagnetic"}, "notes_on_the_results": {"notes": ["Within 1.5 eV of the Fermi level the density of states, per eV and atom and averaged over about 0.1 eV, is highest (1.91) at −0.85 eV. It stays above half of that from −1.38 to −0.23 eV. Within 1.5 eV of the Fermi level it is lowest (0.47) at +0.05 eV."]}, "run_times": {"this_property": ["Our DFT code, r²SCAN single point with density of states (8 atoms, 8×8×8 k-mesh, 2,940-point k-mesh for the density of states, spin-polarised): 2.3 min on 16 vCPUs (AMD EPYC)."]}}